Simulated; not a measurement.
{"material": "amorphous Sn₆₆Hf₁₈In₁₆ oxide", "nominal_atomic_percent": {"Hf": 6.16, "In": 5.48, "O": 65.75, "Sn": 22.6}, "how_its_cells_were_made": "The learned potential PET-MAD-S 1.6 cooled 6 melts of about 101 atoms (starting temperature 3400 to 3800 K) at 76 to 250 K/ps, with its pressure corrected to DFT's, to 45% of their starting temperature, and then to 300 K in a few ps. VASP, in r²SCAN+rVV10 without spin, then relaxed each glass's atoms and volume at 0 K. Springs kept the hot anions from pairing. So fast a quench leaves more disorder than a real glass has, and the composition may really crystallise or unmix.", "cells": 6, "density": {"method": "The volume that VASP's r²SCAN+rVV10 gave after the learned potential's quench.", "known_error": "It was 4% from the measured density (root mean square) in 45 oxide glasses and dense films.", "g_per_cm3": 7.19}, "thermal_conductivity": {"method": "Calculated by the harmonic theory of Allen and Feldman, in r²SCAN+rVV10 without spin, by our plane-wave PAW DFT code. That relaxed each cell's atoms again at its volume, to 0.003 eV/Å, and found its force constants by perturbation theory, at 500 eV and Γ. They were interpolated to 4×4×4 wavevectors, with the long-ranged forces of the Born charges. A mode's diffusivity sums its couplings to the others by the heat flux, and we gave that sum's delta function a Gaussian's standard deviation of 1.1 meV, which is four spacings of the lower half of the modes. The modes have Bose–Einstein statistics, and the structure is frozen at every temperature. Anharmonicity, the long free paths of sound waves, any electrons' heat and a film's interfaces are left out.", "known_error": "It usually reads low, and it failed its check on films. For about 55 bulk oxide glasses at room temperature, it gave a median 0.8 of the measured value, and 0.65 to 1.1 for eight in ten. About a quarter of those were measured as diffusivities, which we multiplied by our own heat capacities. For 19 oxide and nitride films the median was 0.8 too, but that range was 0.5 to 1.6, and it predicted the changes between one laboratory's films no better than assuming none. In–Zn and In–Ga–Zn oxides read 0.45 to 0.75, and no oxide of Hf or Zr could be checked. Other temperatures are nearly unchecked, and the cold values can be much lower still, as Si₃N₄'s was at 100 K.", "numerical_tests": "In tests on three to fourteen oxide cells each, other k-points, a higher cutoff or HSE06 moved the value at 300 K by under 2%. Twice the atoms moved Al₂O₃'s by 2%, and SiO₂'s by −1 ± 8%. VASP's force constants, with our own sum, agreed within 3% in two cells.", "cautions": ["Some of these results are doubtful; see the notes after them."], "at_300_k_w_per_m_k": 0.818, "its_standard_error_over_the_cells": 0.007, "by_cell_at_300_k_w_per_m_k": {"1": 0.842, "2": 0.796, "3": 0.812, "4": 0.804, "5": 0.837, "6": 0.821}, "thermal_diffusivity_at_300_k_mm2_per_s": 0.329, "by_temperature_w_per_m_k": {"100 K": 0.423, "150 K": 0.575, "200 K": 0.685, "250 K": 0.763, "300 K": 0.818, "400 K": 0.887, "500 K": 0.924, "600 K": 0.947}, "notes_on_the_results": {"cautions": ["In cell 1, the Bragg reflections are near or over our limit for a glass, so there may be some crystalline order."]}}, "minimum_thermal_conductivity": {"method": "Cahill and Pohl's formula, for comparison, with the speeds of sound from Voigt's averages of VASP's r²SCAN+rVV10 elastic constants. For those a learned potential proposed how the ions follow a strain.", "known_error": "For about 75 oxides and nitrides, the value at 300 K was a median 1.0 times the measured one, and 0.7 to 1.6 for eight in ten. Such cells' Young's moduli average about a fifth under the measured ones, so the speeds are probably a tenth low.", "longitudinal_and_transverse_speeds_km_per_s": [5.08, 2.6], "at_300_k_w_per_m_k": 0.94, "at_high_temperature_w_per_m_k": 1.1}, "thermodynamics": {"method": "Our harmonic sums over the same r²SCAN+rVV10 modes of our DFT code, at constant volume.", "known_error": "They weren't checked against measurements. They leave out anharmonicity, expansion, the glass transition and the configurational entropy.", "heat_capacity_j_per_g_k": {"100 K": 0.144, "150 K": 0.216, "200 K": 0.273, "250 K": 0.315, "300 K": 0.346, "400 K": 0.386, "500 K": 0.408, "600 K": 0.422}, "vibrational_entropy_at_300_k_j_per_k_and_mole_of_atoms": 20.0, "zero_point_energy_mev_per_atom": 67.6}, "vibrations": {"method": "Our sums over the same harmonic r²SCAN+rVV10 modes and Allen–Feldman diffusivities of our DFT code, with the cells pooled. A participation ratio is 1 where all atoms share a mode's energy equally.", "known_error": "They weren't checked against measurements. In four cells of various glasses, VASP's wavenumbers agreed within about 5 cm⁻¹ (root mean square). So small a cell describes the lowest band poorly, and overstates a localised mode's participation ratio.", "columns": ["per cent of the modes", "their mean diffusivity in mm²/s", "per cent of the conductivity at 300 K", "their mean participation ratio at Γ", "per cent of the infrared intensity at Γ, by the Born charges of every cell"], "by_wavenumber_per_cm": {"0 to 50": [1.7, 0.842, 5.6, 0.15, 0.2], "50 to 100": [7.2, 0.503, 14.4, 0.25, 0.8], "100 to 150": [10.2, 0.426, 16.8, 0.29, 1.6], "150 to 200": [9.4, 0.386, 13.7, 0.36, 3.2], "200 to 250": [9.2, 0.306, 10.3, 0.38, 7.3], "250 to 300": [7.8, 0.243, 6.6, 0.37, 8.8], "300 to 350": [6.6, 0.241, 5.2, 0.33, 10.4], "350 to 400": [5.9, 0.243, 4.4, 0.28, 11.3], "400 to 450": [6.4, 0.269, 4.9, 0.29, 12.8], "450 to 500": [6.6, 0.281, 4.9, 0.29, 12.1], "500 to 550": [6.0, 0.287, 4.2, 0.28, 9.9], "550 to 600": [5.8, 0.272, 3.5, 0.27, 7.9], "600 to 650": [5.4, 0.242, 2.6, 0.25, 5.5], "650 to 700": [5.2, 0.205, 1.9, 0.2, 3.9], "700 to 750": [3.6, 0.13, 0.8, 0.14, 2.0], "750 to 800": [2.4, 0.061, 0.2, 0.07, 1.3], "800 to 850": [0.6, 0.034, 0.0, 0.03, 0.7], "850 to 900": [0.1, 0.076, 0.0, 0.02, 0.4]}}, "dielectric_response": {"method": "Perturbation theory in r²SCAN+rVV10 by our DFT code, on a shifted 2×2×2 mesh, with the ions' part from the harmonic modes at Γ. One soft mode can dominate that part in a cell, so these are medians over every cell.", "known_error": "These weren't themselves checked against measurements. In 356 oxide cells both constants were a median 2% above those of a method in VASP, whose static constant erred by about 25% against measured oxides. That one was 1.6 to 1.8 times too high for five of nine films with much La or Zr, and only 0.4 to 0.6 of the four highest measured constants, those of Nb₂O₅, SrTa₂O₆, LaLuO₃ and a bismuth borate.", "electronic_dielectric_constant": 4.32, "static_dielectric_constant": 16.0, "mean_born_charges_e": {"Hf": 4.85, "In": 3.38, "O": -2.17, "Sn": 4.16}}, "notes_on_the_results": {"remarks": ["1 of the 6 melts showed Bragg peaks at first, and ended amorphous only when cooled again, faster."]}, "run_times": ["r²SCAN+rVV10 relaxation, perturbation theory with a field and Allen–Feldman sums in our DFT code, 6 runs (99 to 102 atoms): 595 to 847 s each on 16 vCPUs (AMD EPYC, Intel Xeon)."]}